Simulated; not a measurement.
{"material": "NiZn on SiGe(001)", "family": "metallic compounds on silicon and germanium", "design": {"semiconductor": "SiGe", "face": "(001)", "contact": "NiZn"}, "name": "NiZn on SiGe(001)", "semiconductor": "SiGe", "semiconductor_face": "(001)", "contact": "NiZn", "contact_structure": "relaxed from COD 1538139", "contact_space_group": "P4/mmm", "spin": "none, so any magnetic order is left out", "terminating_element": null, "segregated_element": null, "method": "Periodic cells of alternating semiconductor and contact, each with two interfaces and its own orientation of the contact, which takes the strain. The learned potential PET-MAD chose each cell's endings and arrangement. Our DFT code then relaxed all but the semiconductor's middle in r²SCAN (PAW, 480 eV). A barrier joins r²SCAN's Fermi level to the bulk's HSE06 band edges through the electrostatic potential in that middle, with spin–orbit coupling in the valence edge. It and the interface energy are means of the cell's two interfaces. The interface energy is against the bulk semiconductor and the strained contact, whose strain energy is the learned potential's, at the chemical potentials given, which are in the middle of any range that is left free, and against the pure element for any added atoms. That with no reservoir has each cell at the potentials that favour it least, of those that the two crystals allow. A relaxation has settled once its forces are under 0.12 eV/Å and the next step promises under 0.03 eV, or once they are under 0.35 eV/Å and two steps have gained under 0.03 eV.", "check_against_measurements": {"summary": "This method failed its comparison with measurements on such contacts. Against published barriers of 12 compound contacts on Si and Ge, half of them sputtered nitrides and most with one reading, it was 0.30 eV off (root mean square). The difference between two contacts was 0.36 eV off, which is worse than the 0.26 eV of predicting none, and had the right sign in only 7 of 18 pairs that differ by 0.2 eV or more. Three of the nitrides, including the worst miss, had an amorphous layer at the interface, which the calculation lacks, but it fails without them too. SiGe and interface energies are unchecked. So these values are this method's, and aren't known to be a real contact's.", "properties": {}}, "notes": ["every interface is clean and at 0 K; the search lets the outer 3 to 4 Å of each crystal mix, which for a reactive metal can take up most or all of the contact, as that may be only 11 Å thick", "the search is short and can miss the lowest arrangement, and the barriers have no image lowering or band bending", "the k-mesh is shifted to leave out the zone's centre, so states at a band's very edge aren't sampled; a negative barrier means that the Fermi level lies in the band, and its size is rough", "VASP supplied the band edges' small steps from the k-mesh to the true extrema, and the spin–orbit shift", "SiGe is an ordered crystal, which stands for the alloy with equal parts"], "caution": "Some of these results are doubtful; see the notes after them.", "electron_barrier_eV": 0.6, "hole_barrier_eV": 0.43, "hse06_band_gap_eV": 1.03, "interface_energy_J_per_m2": 0.65, "interface_energy_with_no_reservoir_J_per_m2": 0.94, "values_are": "means over the cells", "cells_without_a_result": 0, "barrier_standard_error_eV": 0.08, "barrier_standard_error_is": "from the difference between a cell's two interfaces", "chemical_potentials_against_the_elements_eV": {"Si": 0.01, "Ge": 0.01, "Ni": -0.25, "Zn": -0.25}, "cells": [{"contact_face": "(001)", "contact_strains_percent": [3.1, 3.1], "area_angstrom2": 61.5, "formula": "Ge36Ni43Si40Zn32", "electron_barrier_eV": 0.58, "hole_barrier_eV": 0.46, "interface_energy_J_per_m2": 0.46, "k_mesh": [4, 4, 1], "largest_force_eV_per_angstrom": 0.043, "relaxation_settled": true, "thickest_mixed_layer_angstrom": 1.7, "contact_atoms": 75, "contact_atoms_over_3.6_angstrom_from_the_semiconductors": 45, "structure_from_the_learned_potential": {"lattice_angstrom": [[7.841, 0.0, 0.0], [0.0, 7.841, 0.0], [0.129, -3.848, 39.577]], "species": ["Ni", "Ni", "Ni", "Ni", "Ni", "Ni", "Ni", "Ni", "Zn", "Zn", "Zn", "Zn", "Zn", "Zn", "Zn", "Zn", "Ni", "Ni", "Ni", "Ni", "Ni", "Si", "Si", "Ni", "Si", "Si", "Ni", "Ni", "Ni", "Ni", "Ge", "Ge", "Ge", "Ge", "Si", "Si", "Si", "Si", "Ge", "Ge", "Ge", "Ge", "Si", "Si", "Si", "Si", "Ge", "Ge", "Ge", "Ge", "Si", "Si", "Si", "Si", "Ge", "Ge", "Ge", "Ge", "Si", "Si", "Si", "Si", "Ge", "Ge", "Ge", "Ge", "Si", "Si", "Si", "Si", "Ge", "Ge", "Ge", "Ge", "Si", "Si", "Si", "Si", "Ge", "Ge", "Ge", "Ge", "Si", "Si", "Si", "Si", "Ge", "Ge", "Ge", "Ge", "Si", "Si", "Si", "Si", "Ge", "Ge", "Ge", "Ge", "Ni", "Si", "Si", "Si", "Si", "Ni", "Ni", "Ni", "Ni", "Ni", "Ni", "Ni", "Ni", "Zn", "Zn", "Zn", "Zn", "Zn", "Zn", "Zn", "Zn", "Ni", "Ni", "Ni", "Ni", "Ni", "Ni", "Ni", "Ni", "Zn", "Zn", "Zn", "Zn", "Zn", "Zn", "Zn", "Zn", "Ni", "Ni", "Ni", "Ni", "Ni", "Ni", "Ni", "Ni", "Zn", "Zn", "Zn", "Zn", "Zn", "Zn", "Zn", "Zn"], "cartesian_positions_angstrom": [[5.796, 7.703, -16.134], [7.8, 1.883, -16.084], [3.662, 1.915, -16.077], [1.813, 7.796, -16.059], [5.75, 3.868, -16.05], [1.836, 3.801, -16.042], [3.734, 5.776, -16.017], [7.741, 5.819, -15.987], [5.691, 1.842, -14.774], [3.862, 7.798, -14.618], [5.708, 5.786, -14.572], [7.803, 3.809, -14.533], [7.709, 7.818, -14.516], [3.722, 3.832, -14.477], [1.825, 5.81, -14.377], [1.817, 1.867, -14.308], [5.826, 3.78, -13.144], [7.578, 5.825, -13.001], [5.763, 7.552, -12.933], [3.836, 5.996, -12.889], [4.084, 1.809, -12.76], [6.47, 1.711, -12.495], [2.576, 0.058, -12.468], [0.364, 0.3, -12.129], [3.758, 3.944, -11.854], [7.796, 3.933, -11.79], [1.874, 2.471, -11.578], [1.851, 5.255, -11.493], [5.73, 5.442, -11.309], [5.708, 2.992, -10.817], [7.79, 6.466, -10.578], [3.865, 6.595, -10.499], [3.917, 1.391, -10.395], [-0.003, 1.646, -10.271], [1.932, 5.881, -9.174], [5.884, 5.844, -9.117], [2.022, 1.996, -9.036], [5.88, 1.926, -8.867], [1.918, 7.821, -7.679], [1.997, 3.973, -7.681], [5.914, 3.955, -7.594], [5.848, 7.746, -7.605], [3.926, 3.938, -6.242], [3.868, -0.015, -6.254], [0.052, 3.932, -6.243], [-0.009, -0.01, -6.25], [3.921, 5.881, -4.852], [3.921, 1.96, -4.852], [0.0, 5.881, -4.852], [0.0, 1.96, -4.852], [5.881, 1.96, -3.465], [5.881, 5.881, -3.465], [1.96, 1.96, -3.465], [1.96, 5.881, -3.465], [5.881, 3.921, -2.079], [5.881, 0.0, -2.079], [1.96, 3.921, -2.079], [1.96, 0.0, -2.079], [0.0, 0.0, -0.693], [0.0, 3.921, -0.693], [3.921, 0.0, -0.693], [3.921, 3.921, -0.693], [0.0, 1.96, 0.693], [0.0, 5.881, 0.693], [3.921, 1.96, 0.693], [3.921, 5.881, 0.693], [1.96, 5.881, 2.079], [1.96, 1.96, 2.079], [5.881, 5.881, 2.079], [5.881, 1.96, 2.079], [1.96, 0.0, 3.465], [1.96, 3.921, 3.465], [5.881, 0.0, 3.465], [5.881, 3.921, 3.465], [3.921, 3.921, 4.852], [3.921, 0.0, 4.852], [7.841, 3.921, 4.852], [7.841, 0.0, 4.852], [3.925, 5.885, 6.243], [3.925, 1.954, 6.243], [7.836, 5.881, 6.245], [7.836, 1.958, 6.245], [1.96, 5.897, 7.627], [1.96, 1.936, 7.627], [5.879, 5.891, 7.646], [5.88, 1.943, 7.647], [2.018, 3.915, 8.984], [5.867, 3.916, 9.02], [1.947, 7.835, 9.052], [5.874, 7.836, 9.068], [0.044, 3.917, 10.33], [3.905, 7.832, 10.443], [3.922, 3.912, 10.446], [-0.004, 7.834, 10.478], [7.734, 2.074, 11.784], [7.731, 5.752, 11.789], [3.856, 1.948, 11.802], [3.854, 5.87, 11.803], [0.369, 7.835, 12.807], [5.82, 2.026, 13.25], [5.818, 5.797, 13.251], [1.914, 1.844, 13.259], [1.913, 5.982, 13.26], [5.944, 7.833, 14.353], [7.796, 2.011, 14.366], [7.794, 5.815, 14.368], [3.884, 1.984, 14.38], [3.884, 5.847, 14.381], [1.92, 3.913, 14.4], [5.848, 3.913, 14.549], [2.025, 7.834, 14.594], [7.823, 7.834, 15.934], [3.995, 7.835, 15.946], [3.866, 3.915, 15.962], [0.004, 3.914, 15.971], [5.863, 1.919, 15.998], [5.863, 5.906, 16.004], [1.941, 5.831, 16.006], [1.942, 1.997, 16.011], [1.973, 7.83, 17.448], [7.831, 5.877, 17.485], [7.822, 1.949, 17.48], [5.862, 3.906, 17.474], [3.909, 5.874, 17.485], [3.917, 1.952, 17.484], [5.893, 7.835, 17.524], [1.946, 3.917, 17.542], [3.927, 3.914, 18.995], [1.952, 1.936, 18.98], [3.916, 7.835, 18.994], [1.952, 5.89, 19.005], [7.814, 3.913, 18.996], [5.871, 1.959, 19.01], [7.855, 7.835, 18.99], [5.871, 5.86, 18.99], [1.962, 3.892, 20.474], [7.843, 1.949, 20.497], [1.958, 7.853, 20.498], [7.813, 5.88, 20.499], [5.869, 3.916, 20.523], [3.901, 1.96, 20.504], [5.886, 7.816, 20.502], [3.932, 5.869, 20.504], [3.902, 3.906, 22.03], [1.945, 1.953, 22.035], [3.918, 7.847, 22.004], [1.948, 5.871, 21.941], [7.864, 3.903, 21.992], [5.876, 1.926, 22.004], [7.843, 7.854, 22.023], [5.871, 5.88, 22.044]]}, "structure_relaxed_in_r2scan": {"lattice_angstrom": [[7.841, 0.0, 0.0], [0.0, 7.841, 0.0], [0.138, -3.848, 39.601]], "species": ["Ni", "Ni", "Ni", "Ni", "Ni", "Ni", "Ni", "Ni", "Zn", "Zn", "Zn", "Zn", "Zn", "Zn", "Zn", "Zn", "Ni", "Ni", "Ni", "Ni", "Ni", "Si", "Si", "Ni", "Si", "Si", "Ni", "Ni", "Ni", "Ni", "Ge", "Ge", "Ge", "Ge", "Si", "Si", "Si", "Si", "Ge", "Ge", "Ge", "Ge", "Si", "Si", "Si", "Si", "Ge", "Ge", "Ge", "Ge", "Si", "Si", "Si", "Si", "Ge", "Ge", "Ge", "Ge", "Si", "Si", "Si", "Si", "Ge", "Ge", "Ge", "Ge", "Si", "Si", "Si", "Si", "Ge", "Ge", "Ge", "Ge", "Si", "Si", "Si", "Si", "Ge", "Ge", "Ge", "Ge", "Si", "Si", "Si", "Si", "Ge", "Ge", "Ge", "Ge", "Si", "Si", "Si", "Si", "Ge", "Ge", "Ge", "Ge", "Ni", "Si", "Si", "Si", "Si", "Ni", "Ni", "Ni", "Ni", "Ni", "Ni", "Ni", "Ni", "Zn", "Zn", "Zn", "Zn", "Zn", "Zn", "Zn", "Zn", "Ni", "Ni", "Ni", "Ni", "Ni", "Ni", "Ni", "Ni", "Zn", "Zn", "Zn", "Zn", "Zn", "Zn", "Zn", "Zn", "Ni", "Ni", "Ni", "Ni", "Ni", "Ni", "Ni", "Ni", "Zn", "Zn", "Zn", "Zn", "Zn", "Zn", "Zn", "Zn"], "cartesian_positions_angstrom": [[5.779, 7.72, -16.137], [7.78, 1.893, -16.077], [3.668, 1.92, -16.087], [1.821, 7.787, -16.058], [5.743, 3.873, -16.063], [1.84, 3.806, -16.046], [3.736, 5.782, -16.005], [7.737, 5.815, -16.011], [5.676, 1.858, -14.773], [3.861, 7.804, -14.605], [5.72, 5.798, -14.566], [7.795, 3.823, -14.541], [7.7, 7.805, -14.538], [3.723, 3.835, -14.47], [1.82, 5.805, -14.381], [1.821, 1.863, -14.334], [5.826, 3.791, -13.139], [7.6, 5.82, -12.986], [5.766, 7.546, -12.909], [3.832, 5.994, -12.888], [4.084, 1.824, -12.782], [6.503, 1.713, -12.534], [2.591, 0.088, -12.459], [0.38, 0.307, -12.173], [3.78, 3.94, -11.836], [7.773, 3.925, -11.774], [1.877, 2.477, -11.559], [1.852, 5.206, -11.454], [5.747, 5.431, -11.296], [5.725, 2.94, -10.842], [7.792, 6.512, -10.587], [3.863, 6.595, -10.513], [3.897, 1.377, -10.408], [-0.002, 1.607, -10.274], [1.932, 5.872, -9.177], [5.896, 5.838, -9.11], [2.026, 1.997, -9.02], [5.87, 1.95, -8.86], [1.917, 7.815, -7.688], [1.994, 3.975, -7.674], [5.908, 3.966, -7.578], [5.844, 7.753, -7.622], [3.922, 3.935, -6.234], [3.87, -0.014, -6.254], [0.049, 3.928, -6.235], [-0.012, -0.009, -6.253], [3.921, 5.881, -4.852], [3.921, 1.96, -4.852], [0.0, 5.881, -4.852], [0.0, 1.96, -4.852], [5.881, 1.96, -3.465], [5.881, 5.881, -3.465], [1.96, 1.96, -3.465], [1.96, 5.881, -3.465], [5.881, 3.921, -2.079], [5.881, 0.0, -2.079], [1.96, 3.921, -2.079], [1.96, 0.0, -2.079], [0.0, 0.0, -0.693], [0.0, 3.921, -0.693], [3.921, 0.0, -0.693], [3.921, 3.921, -0.693], [0.0, 1.96, 0.693], [0.0, 5.881, 0.693], [3.921, 1.96, 0.693], [3.921, 5.881, 0.693], [1.96, 5.881, 2.079], [1.96, 1.96, 2.079], [5.881, 5.881, 2.079], [5.881, 1.96, 2.079], [1.96, 0.0, 3.465], [1.96, 3.921, 3.465], [5.881, 0.0, 3.465], [5.881, 3.921, 3.465], [3.921, 3.921, 4.852], [3.921, 0.0, 4.852], [7.841, 3.921, 4.852], [7.841, 0.0, 4.852], [3.923, 5.884, 6.243], [3.923, 1.956, 6.242], [7.836, 5.881, 6.248], [7.836, 1.96, 6.247], [1.962, 5.896, 7.63], [1.962, 1.942, 7.629], [5.877, 5.89, 7.647], [5.877, 1.947, 7.645], [2.012, 3.918, 8.992], [5.861, 3.917, 9.026], [1.948, 7.839, 9.049], [5.875, 7.839, 9.065], [0.036, 3.918, 10.331], [3.905, 7.84, 10.438], [3.918, 3.919, 10.451], [-0.002, 7.837, 10.456], [7.724, 2.063, 11.779], [7.73, 5.77, 11.779], [3.855, 1.954, 11.813], [3.856, 5.884, 11.811], [0.33, 7.839, 12.807], [5.829, 2.009, 13.247], [5.83, 5.819, 13.247], [1.903, 1.856, 13.252], [1.904, 5.968, 13.249], [5.953, 7.836, 14.357], [7.792, 2.005, 14.383], [7.791, 5.834, 14.382], [3.886, 1.956, 14.353], [3.887, 5.866, 14.35], [1.918, 3.912, 14.368], [5.87, 3.915, 14.507], [2.016, 7.834, 14.57], [7.828, 7.835, 15.942], [3.988, 7.834, 15.935], [3.875, 3.916, 15.926], [0.016, 3.918, 15.961], [5.861, 1.933, 16.0], [5.861, 5.894, 16.006], [1.956, 5.828, 15.999], [1.957, 2.0, 16.008], [1.975, 7.828, 17.449], [7.84, 5.878, 17.489], [7.831, 1.955, 17.476], [5.863, 3.91, 17.478], [3.913, 5.874, 17.49], [3.924, 1.958, 17.488], [5.882, 7.838, 17.515], [1.958, 3.92, 17.542], [3.93, 3.916, 19.005], [1.956, 1.937, 18.987], [3.918, 7.836, 19.006], [1.959, 5.89, 19.009], [7.822, 3.913, 18.998], [5.88, 1.957, 19.015], [7.853, 7.844, 18.989], [5.871, 5.869, 18.996], [1.964, 3.896, 20.486], [7.845, 1.954, 20.519], [1.955, 7.851, 20.513], [7.819, 5.884, 20.503], [5.878, 3.918, 20.528], [3.914, 1.963, 20.514], [5.889, 7.826, 20.515], [3.932, 5.87, 20.524], [3.908, 3.904, 22.043], [1.961, 1.956, 22.045], [3.917, 7.854, 22.014], [1.946, 5.868, 21.962], [7.871, 3.914, 22.01], [5.876, 1.937, 22.027], [7.849, 7.851, 22.032], [5.877, 5.88, 22.048]]}}, {"contact_face": "(001)", "contact_strains_percent": [3.1, 3.1], "area_angstrom2": 76.9, "formula": "Ge40Ni52Si45Zn40", "electron_barrier_eV": 0.72, "hole_barrier_eV": 0.31, "interface_energy_J_per_m2": 0.6, "rough_electron_barriers_at_the_semiconductors_upper_and_lower_faces_from_the_field_in_its_middle_eV": [0.51, 0.94], "depth_of_the_deepest_atom_whose_bonding_differs_from_the_bulks_angstrom": 4.2, "k_mesh": [4, 4, 1], "largest_force_eV_per_angstrom": 0.066, "relaxation_settled": true, "thickest_mixed_layer_angstrom": 1.8, "contact_atoms": 92, "contact_atoms_over_3.6_angstrom_from_the_semiconductors": 49, "structure_from_the_learned_potential": {"lattice_angstrom": [[3.921, 7.841, 0.0], [-7.841, 3.921, 0.0], [-0.648, 4.364, 36.59]], "species": ["Ni", "Ni", "Ni", "Ni", "Ni", "Ni", "Ni", "Ni", "Ni", "Ni", "Zn", "Zn", "Zn", "Zn", "Zn", "Zn", "Zn", "Zn", "Zn", "Zn", "Ni", "Ni", "Ni", "Ni", "Si", "Si", "Ge", "Si", "Si", "Ni", "Ge", "Ni", "Ni", "Ni", "Ni", "Ge", "Ni", "Ni", "Ge", "Ge", "Si", "Si", "Si", "Si", "Si", "Ge", "Ge", "Ge", "Ge", "Ge", "Si", "Si", "Si", "Si", "Si", "Ge", "Ge", "Ge", "Ge", "Ge", "Si", "Si", "Si", "Si", "Si", "Ge", "Ge", "Ge", "Ge", "Ge", "Si", "Si", "Si", "Si", "Si", "Ge", "Ge", "Ge", "Ge", "Ge", "Si", "Si", "Si", "Si", "Si", "Ge", "Ge", "Ge", "Ge", "Ge", "Si", "Si", "Si", "Si", "Si", "Ge", "Ge", "Ge", "Ge", "Ge", "Si", "Si", "Si", "Si", "Si", "Ge", "Ge", "Ge", "Ge", "Ge", "Ni", "Ni", "Ni", "Si", "Si", "Si", "Ni", "Si", "Ni", "Si", "Ni", "Ni", "Si", "Ni", "Ni", "Ni", "Ni", "Zn", "Zn", "Zn", "Zn", "Zn", "Zn", "Zn", "Zn", "Zn", "Zn", "Ni", "Ni", "Ni", "Ni", "Ni", "Ni", "Ni", "Ni", "Ni", "Ni", "Zn", "Zn", "Zn", "Zn", "Zn", "Zn", "Zn", "Zn", "Zn", "Zn", "Ni", "Ni", "Ni", "Ni", "Ni", "Ni", "Ni", "Ni", "Ni", "Ni", "Zn", "Zn", "Zn", "Zn", "Zn", "Zn", "Zn", "Zn", "Zn", "Zn"], "cartesian_positions_angstrom": [[-6.682, 5.639, -15.812], [-1.568, 2.059, -15.783], [-3.86, 5.36, -15.714], [1.973, 7.23, -15.695], [-3.156, 10.686, -15.715], [-1.158, 4.954, -15.657], [-0.735, 7.659, -15.628], [-3.5, 8.085, -15.66], [1.631, 4.548, -15.64], [-4.295, 2.414, -15.622], [-0.035, 3.206, -14.35], [-5.477, 4.143, -14.348], [-2.716, 3.699, -14.281], [-0.327, 0.562, -14.232], [-5.129, 6.794, -14.246], [0.459, 6.124, -14.157], [-2.285, 6.541, -14.077], [0.913, 8.79, -14.04], [-2.027, 9.175, -14.043], [-4.685, 9.64, -13.952], [1.426, 4.275, -12.797], [-4.358, 2.64, -12.766], [-1.045, 4.807, -12.733], [-3.899, 5.367, -12.656], [3.052, 7.562, -11.978], [-4.003, 7.647, -11.946], [-6.078, 4.038, -11.839], [-0.134, 2.983, -11.74], [-2.661, 3.765, -11.692], [-2.114, 1.553, -11.596], [-0.367, 8.442, -11.463], [-2.502, 9.38, -11.373], [-1.967, 6.693, -11.346], [-5.771, 6.386, -11.186], [2.621, 5.504, -11.194], [0.238, 5.806, -10.984], [0.01, 1.23, -10.361], [-3.942, 2.618, -10.249], [-3.891, 5.322, -10.102], [-3.876, 10.656, -9.729], [-1.956, 1.903, -9.237], [-1.794, 5.959, -9.1], [-6.143, 5.821, -8.998], [-1.742, 9.817, -8.988], [1.8, 5.828, -9.007], [-1.865, 3.895, -7.766], [1.864, 7.87, -7.671], [1.919, 3.874, -7.622], [-1.954, 7.853, -7.623], [-5.83, 3.924, -7.539], [-0.03, 7.847, -6.214], [-3.818, 3.934, -6.268], [-3.934, 7.837, -6.26], [-0.04, -0.005, -6.263], [-0.014, 3.914, -6.234], [-3.921, 1.96, -4.852], [-3.921, 5.881, -4.852], [-3.921, 9.802, -4.852], [0.0, 1.96, -4.852], [0.0, 5.881, -4.852], [1.96, 5.881, -3.465], [-1.96, 1.96, -3.465], [-1.96, 5.881, -3.465], [-1.96, 9.802, -3.465], [-5.881, 5.881, -3.465], [1.96, 7.841, -2.079], [-1.96, 3.921, -2.079], [-1.96, 7.841, -2.079], [-5.881, 3.921, -2.079], [1.96, 3.921, -2.079], [-3.921, 7.841, -0.693], [0.0, 0.0, -0.693], [0.0, 3.921, -0.693], [0.0, 7.841, -0.693], [-3.921, 3.921, -0.693], [-3.921, 9.802, 0.693], [0.0, 1.96, 0.693], [0.0, 5.881, 0.693], [-3.921, 1.96, 0.693], [-3.921, 5.881, 0.693], [-1.96, 5.881, 2.079], [-1.96, 9.802, 2.079], [-5.881, 5.881, 2.079], [1.96, 5.881, 2.079], [-1.96, 1.96, 2.079], [-1.96, 7.841, 3.465], [-5.881, 3.921, 3.465], [1.96, 3.921, 3.465], [1.96, 7.841, 3.465], [-1.96, 3.921, 3.465], [0.0, 3.921, 4.852], [0.0, 7.841, 4.852], [-3.921, 3.921, 4.852], [-3.921, 7.841, 4.852], [0.0, 0.0, 4.852], [-0.045, 5.879, 6.238], [-3.892, 1.928, 6.266], [-3.957, 5.874, 6.27], [-3.896, 9.808, 6.244], [0.073, 1.986, 6.224], [-1.857, 1.893, 7.581], [1.938, 5.893, 7.608], [-2.014, 5.865, 7.661], [-1.947, 9.832, 7.67], [-5.888, 5.882, 7.731], [2.602, 7.865, 8.981], [-5.622, 7.907, 9.075], [-2.404, 3.656, 9.052], [-2.445, 7.967, 9.102], [-6.029, 3.912, 9.166], [0.987, 6.154, 9.676], [-1.639, 5.739, 9.844], [-6.284, 6.315, 10.726], [-3.806, 2.247, 10.731], [-0.539, 7.654, 10.768], [0.082, 4.307, 10.768], [-4.07, 7.905, 10.775], [-3.843, 5.676, 10.927], [-7.626, 3.886, 10.844], [-0.66, 2.047, 11.176], [1.638, 8.27, 11.094], [-2.052, 9.349, 11.283], [2.8, 6.015, 11.299], [-5.162, 3.968, 11.44], [-2.252, 3.832, 11.486], [0.571, 6.112, 12.088], [-2.114, 6.563, 12.098], [-6.55, 5.625, 13.144], [-2.982, 10.837, 13.176], [1.778, 4.354, 13.194], [-3.448, 8.166, 13.237], [-4.184, 2.61, 13.334], [-3.777, 5.228, 13.384], [-1.506, 2.195, 13.449], [2.185, 7.417, 13.418], [-0.555, 7.848, 13.406], [-1.002, 4.824, 13.431], [0.595, 6.083, 14.789], [-2.231, 6.548, 14.786], [-5.406, 4.168, 14.841], [-4.973, 6.88, 14.831], [0.247, 3.3, 14.883], [-1.867, 9.276, 14.838], [-4.541, 9.649, 14.832], [-0.174, 0.634, 14.909], [-2.607, 3.736, 14.951], [0.926, 8.894, 14.969], [2.122, 7.264, 16.372], [1.754, 4.561, 16.375], [-6.473, 5.717, 16.416], [-3.0, 10.796, 16.388], [-0.66, 7.656, 16.352], [-0.992, 4.956, 16.335], [-1.371, 2.19, 16.397], [-3.395, 8.076, 16.357], [-3.778, 5.356, 16.349], [-4.228, 2.586, 16.375], [0.554, 6.11, 17.897], [0.188, 3.371, 17.872], [-0.23, 0.614, 17.881], [-4.543, 9.643, 17.935], [-2.207, 6.508, 17.876], [-2.608, 3.758, 17.82], [0.919, 8.855, 17.845], [-4.921, 6.906, 17.901], [-5.331, 4.139, 17.871], [-1.834, 9.239, 17.903], [2.113, 7.335, 19.393], [1.751, 4.502, 19.421], [-6.494, 5.703, 19.382], [-2.955, 10.865, 19.408], [-0.633, 7.722, 19.392], [-1.039, 4.882, 19.332], [-1.434, 2.191, 19.347], [-3.382, 8.067, 19.436], [-3.782, 5.29, 19.358], [-4.154, 2.585, 19.386]]}, "structure_relaxed_in_r2scan": {"lattice_angstrom": [[3.921, 7.841, 0.0], [-7.841, 3.921, 0.0], [-0.658, 4.367, 36.623]], "species": ["Ni", "Ni", "Ni", "Ni", "Ni", "Ni", "Ni", "Ni", "Ni", "Ni", "Zn", "Zn", "Zn", "Zn", "Zn", "Zn", "Zn", "Zn", "Zn", "Zn", "Ni", "Ni", "Ni", "Ni", "Si", "Si", "Ge", "Si", "Si", "Ni", "Ge", "Ni", "Ni", "Ni", "Ni", "Ge", "Ni", "Ni", "Ge", "Ge", "Si", "Si", "Si", "Si", "Si", "Ge", "Ge", "Ge", "Ge", "Ge", "Si", "Si", "Si", "Si", "Si", "Ge", "Ge", "Ge", "Ge", "Ge", "Si", "Si", "Si", "Si", "Si", "Ge", "Ge", "Ge", "Ge", "Ge", "Si", "Si", "Si", "Si", "Si", "Ge", "Ge", "Ge", "Ge", "Ge", "Si", "Si", "Si", "Si", "Si", "Ge", "Ge", "Ge", "Ge", "Ge", "Si", "Si", "Si", "Si", "Si", "Ge", "Ge", "Ge", "Ge", "Ge", "Si", "Si", "Si", "Si", "Si", "Ge", "Ge", "Ge", "Ge", "Ge", "Ni", "Ni", "Ni", "Si", "Si", "Si", "Ni", "Si", "Ni", "Si", "Ni", "Ni", "Si", "Ni", "Ni", "Ni", "Ni", "Zn", "Zn", "Zn", "Zn", "Zn", "Zn", "Zn", "Zn", "Zn", "Zn", "Ni", "Ni", "Ni", "Ni", "Ni", "Ni", "Ni", "Ni", "Ni", "Ni", "Zn", "Zn", "Zn", "Zn", "Zn", "Zn", "Zn", "Zn", "Zn", "Zn", "Ni", "Ni", "Ni", "Ni", "Ni", "Ni", "Ni", "Ni", "Ni", "Ni", "Zn", "Zn", "Zn", "Zn", "Zn", "Zn", "Zn", "Zn", "Zn", "Zn"], "cartesian_positions_angstrom": [[-6.644, 5.642, -15.817], [-1.571, 2.076, -15.779], [-3.859, 5.343, -15.722], [1.97, 7.216, -15.715], [-3.126, 10.671, -15.729], [-1.171, 4.931, -15.668], [-0.725, 7.648, -15.626], [-3.487, 8.072, -15.664], [1.644, 4.532, -15.678], [-4.293, 2.439, -15.648], [-0.004, 3.214, -14.365], [-5.465, 4.139, -14.332], [-2.722, 3.68, -14.261], [-0.32, 0.537, -14.282], [-5.102, 6.81, -14.233], [0.461, 6.084, -14.157], [-2.27, 6.534, -14.069], [0.902, 8.792, -14.047], [-2.001, 9.176, -14.05], [-4.693, 9.614, -13.96], [1.432, 4.241, -12.738], [-4.357, 2.626, -12.742], [-1.044, 4.76, -12.727], [-3.878, 5.364, -12.682], [3.083, 7.597, -12.014], [-4.034, 7.601, -11.902], [-6.086, 3.982, -11.838], [-0.132, 2.912, -11.777], [-2.683, 3.783, -11.659], [-2.117, 1.57, -11.592], [-0.397, 8.452, -11.433], [-2.538, 9.358, -11.409], [-1.964, 6.604, -11.283], [-5.775, 6.281, -11.19], [2.656, 5.551, -11.22], [0.304, 5.861, -11.099], [-0.024, 1.219, -10.339], [-3.91, 2.596, -10.211], [-3.93, 5.272, -10.056], [-3.855, 10.652, -9.721], [-1.95, 1.908, -9.204], [-1.845, 5.978, -9.053], [-6.194, 5.831, -8.978], [-1.72, 9.815, -8.962], [1.785, 5.848, -9.018], [-1.859, 3.897, -7.747], [1.868, 7.877, -7.666], [1.924, 3.887, -7.639], [-1.962, 7.867, -7.598], [-5.832, 3.933, -7.528], [-0.026, 7.845, -6.206], [-3.821, 3.935, -6.255], [-3.943, 7.837, -6.254], [-0.041, -0.004, -6.251], [0.001, 3.922, -6.228], [-3.921, 1.96, -4.852], [-3.921, 5.881, -4.852], [-3.921, 9.802, -4.852], [0.0, 1.96, -4.852], [0.0, 5.881, -4.852], [1.96, 5.881, -3.465], [-1.96, 1.96, -3.465], [-1.96, 5.881, -3.465], [-1.96, 9.802, -3.465], [-5.881, 5.881, -3.465], [1.96, 7.841, -2.079], [-1.96, 3.921, -2.079], [-1.96, 7.841, -2.079], [-5.881, 3.921, -2.079], [1.96, 3.921, -2.079], [-3.921, 7.841, -0.693], [0.0, 0.0, -0.693], [0.0, 3.921, -0.693], [0.0, 7.841, -0.693], [-3.921, 3.921, -0.693], [-3.921, 9.802, 0.693], [0.0, 1.96, 0.693], [0.0, 5.881, 0.693], [-3.921, 1.96, 0.693], [-3.921, 5.881, 0.693], [-1.96, 5.881, 2.079], [-1.96, 9.802, 2.079], [-5.881, 5.881, 2.079], [1.96, 5.881, 2.079], [-1.96, 1.96, 2.079], [-1.96, 7.841, 3.465], [-5.881, 3.921, 3.465], [1.96, 3.921, 3.465], [1.96, 7.841, 3.465], [-1.96, 3.921, 3.465], [0.0, 3.921, 4.852], [0.0, 7.841, 4.852], [-3.921, 3.921, 4.852], [-3.921, 7.841, 4.852], [0.0, 0.0, 4.852], [-0.041, 5.88, 6.234], [-3.888, 1.93, 6.267], [-3.96, 5.876, 6.263], [-3.893, 9.808, 6.248], [0.059, 1.986, 6.212], [-1.856, 1.894, 7.592], [1.934, 5.906, 7.601], [-2.011, 5.868, 7.634], [-1.942, 9.832, 7.661], [-5.902, 5.88, 7.695], [2.653, 7.873, 8.994], [-5.644, 7.884, 9.064], [-2.453, 3.681, 9.028], [-2.474, 7.972, 9.096], [-6.104, 3.918, 9.14], [1.06, 6.129, 9.693], [-1.645, 5.763, 9.82], [-6.284, 6.313, 10.729], [-3.854, 2.252, 10.688], [-0.512, 7.658, 10.743], [0.027, 4.33, 10.754], [-4.093, 7.911, 10.766], [-3.847, 5.685, 10.923], [-7.622, 3.926, 10.888], [-0.641, 2.068, 11.202], [1.643, 8.306, 11.12], [-2.067, 9.307, 11.296], [2.84, 6.026, 11.333], [-5.167, 3.977, 11.44], [-2.272, 3.784, 11.465], [0.581, 6.116, 12.075], [-2.102, 6.574, 12.074], [-6.536, 5.623, 13.141], [-2.973, 10.833, 13.174], [1.764, 4.386, 13.224], [-3.455, 8.152, 13.231], [-4.174, 2.613, 13.302], [-3.769, 5.214, 13.361], [-1.504, 2.201, 13.455], [2.178, 7.414, 13.43], [-0.557, 7.853, 13.38], [-1.007, 4.808, 13.394], [0.567, 6.079, 14.795], [-2.219, 6.533, 14.778], [-5.398, 4.16, 14.824], [-4.971, 6.872, 14.818], [0.242, 3.295, 14.881], [-1.859, 9.272, 14.826], [-4.531, 9.653, 14.833], [-0.169, 0.64, 14.909], [-2.605, 3.75, 14.957], [0.918, 8.895, 14.956], [2.116, 7.275, 16.364], [1.752, 4.554, 16.363], [-6.465, 5.71, 16.42], [-2.985, 10.801, 16.385], [-0.658, 7.658, 16.351], [-0.997, 4.942, 16.347], [-1.383, 2.19, 16.401], [-3.392, 8.07, 16.348], [-3.782, 5.348, 16.352], [-4.221, 2.589, 16.372], [0.559, 6.11, 17.898], [0.185, 3.372, 17.878], [-0.234, 0.607, 17.877], [-4.545, 9.639, 17.92], [-2.209, 6.503, 17.874], [-2.615, 3.753, 17.856], [0.912, 8.858, 17.864], [-4.92, 6.911, 17.904], [-5.322, 4.137, 17.894], [-1.829, 9.238, 17.902], [2.122, 7.328, 19.401], [1.746, 4.505, 19.427], [-6.493, 5.692, 19.393], [-2.963, 10.859, 19.424], [-0.64, 7.706, 19.408], [-1.034, 4.893, 19.363], [-1.419, 2.188, 19.367], [-3.38, 8.071, 19.442], [-3.783, 5.302, 19.386], [-4.172, 2.577, 19.413]]}}, {"contact_face": "(101)", "contact_strains_percent": [3.1, -0.5], "area_angstrom2": 46.1, "formula": "Ge23Ni29Si24Zn27", "electron_barrier_eV": 0.68, "hole_barrier_eV": 0.35, "interface_energy_J_per_m2": 0.66, "rough_electron_barriers_at_the_semiconductors_upper_and_lower_faces_from_the_field_in_its_middle_eV": [0.91, 0.46], "depth_of_the_deepest_atom_whose_bonding_differs_from_the_bulks_angstrom": 4.2, "k_mesh": [6, 4, 1], "largest_force_eV_per_angstrom": 0.041, "relaxation_settled": true, "thickest_mixed_layer_angstrom": 1.9, "contact_atoms": 56, "contact_atoms_over_3.6_angstrom_from_the_semiconductors": 32, "structure_from_the_learned_potential": {"lattice_angstrom": [[3.921, 3.921, 0.0], [-7.841, 3.921, 0.0], [-4.034, -0.482, 35.596]], "species": ["Zn", "Zn", "Ni", "Ni", "Zn", "Ni", "Ni", "Zn", "Ni", "Ge", "Ni", "Zn", "Zn", "Zn", "Ni", "Ni", "Zn", "Si", "Si", "Si", "Ge", "Ge", "Ge", "Si", "Si", "Si", "Ge", "Ge", "Ge", "Si", "Si", "Si", "Ge", "Ge", "Ge", "Si", "Si", "Si", "Ge", "Ge", "Ge", "Si", "Si", "Si", "Ge", "Ge", "Ge", "Si", "Si", "Si", "Ge", "Ge", "Ge", "Si", "Si", "Si", "Ge", "Ge", "Ge", "Ge", "Ni", "Si", "Si", "Zn", "Ni", "Ni", "Zn", "Ni", "Si", "Ni", "Zn", "Ni", "Ni", "Zn", "Zn", "Ni", "Ni", "Zn", "Zn", "Ni", "Zn", "Ni", "Zn", "Ni", "Zn", "Ni", "Zn", "Ni", "Zn", "Ni", "Zn", "Ni", "Zn", "Ni", "Zn", "Ni", "Zn", "Ni", "Zn", "Ni", "Zn", "Ni", "Zn"], "cartesian_positions_angstrom": [[-5.934, 5.88, -13.23], [3.873, 3.928, -13.119], [-0.515, 2.43, -13.14], [-3.523, 5.392, -13.147], [-1.095, 4.92, -12.992], [-5.409, 3.446, -13.096], [1.396, 4.409, -13.058], [-2.964, 2.966, -12.922], [-4.95, 6.725, -11.145], [0.357, 3.424, -11.14], [0.977, 1.121, -11.113], [-2.493, 6.316, -11.106], [-1.468, 1.459, -11.058], [-4.34, 4.334, -11.013], [-0.009, 5.78, -10.867], [-1.882, 3.886, -10.179], [-3.897, 7.772, -9.313], [-5.853, 5.864, -9.222], [-1.243, 5.852, -8.948], [-2.699, 2.02, -8.936], [1.833, 3.898, -7.686], [-5.753, 3.954, -7.662], [-1.954, 3.933, -7.642], [-3.871, 3.958, -6.213], [-0.007, 0.0, -6.322], [-0.036, 3.886, -6.216], [-3.921, 5.881, -4.852], [0.0, 1.96, -4.852], [-3.921, 1.96, -4.852], [-1.96, 1.96, -3.465], [-1.96, 5.881, -3.465], [1.96, 1.96, -3.465], [-1.96, 3.921, -2.079], [-5.881, 3.921, -2.079], [1.96, 3.921, -2.079], [0.0, 0.0, -0.693], [0.0, 3.921, -0.693], [-3.921, 3.921, -0.693], [0.0, 1.96, 0.693], [-3.921, 1.96, 0.693], [-3.921, 5.881, 0.693], [-1.96, 5.881, 2.079], [1.96, 1.96, 2.079], [-1.96, 1.96, 2.079], [-5.881, 3.921, 3.465], [1.96, 3.921, 3.465], [-1.96, 3.921, 3.465], [0.0, 3.921, 4.852], [-3.921, 3.921, 4.852], [0.0, 0.0, 4.852], [-3.929, 1.952, 6.248], [-3.934, 5.883, 6.255], [0.006, 1.961, 6.232], [-1.948, 1.956, 7.627], [-5.901, 5.815, 7.66], [-1.972, 5.968, 7.651], [-2.109, 3.967, 8.972], [2.09, 3.877, 8.972], [-5.809, 3.932, 9.218], [-0.028, 4.156, 10.224], [-3.906, 4.775, 10.431], [-3.92, 7.158, 10.469], [-3.53, 2.61, 10.653], [-1.482, 0.9, 12.178], [-1.92, 3.327, 12.167], [-6.941, 4.44, 12.278], [-2.504, 5.768, 12.33], [-5.018, 6.272, 12.311], [0.488, 2.797, 12.398], [-0.026, 5.175, 12.402], [-4.524, 3.817, 12.548], [1.479, 3.738, 14.26], [-0.457, 1.807, 14.291], [-3.888, 7.185, 14.346], [-2.898, 2.303, 14.328], [-5.398, 2.69, 14.448], [-3.38, 4.767, 14.481], [-5.827, 5.169, 14.418], [-0.986, 4.2, 14.394], [-4.656, 5.995, 16.433], [-4.191, 3.532, 16.443], [0.249, 5.015, 16.358], [0.725, 2.551, 16.354], [-6.64, 4.005, 16.438], [-2.2, 5.477, 16.493], [-1.75, 3.022, 16.381], [-1.235, 0.589, 16.35], [1.905, 3.318, 18.389], [-5.44, 4.79, 18.491], [-1.014, 6.265, 18.48], [-0.545, 3.82, 18.374], [-0.048, 1.37, 18.399], [-3.475, 6.75, 18.494], [-2.996, 4.286, 18.472], [-2.496, 1.844, 18.409], [0.61, 4.577, 20.396], [1.137, 2.148, 20.45], [-6.227, 3.595, 20.571], [-1.834, 5.087, 20.482], [-1.308, 2.665, 20.406], [3.07, 4.112, 20.42], [-4.25, 5.584, 20.558], [-3.773, 3.139, 20.486]]}, "structure_relaxed_in_r2scan": {"lattice_angstrom": [[3.921, 3.921, 0.0], [-7.841, 3.921, 0.0], [-4.052, -0.453, 35.598]], "species": ["Zn", "Zn", "Ni", "Ni", "Zn", "Ni", "Ni", "Zn", "Ni", "Ge", "Ni", "Zn", "Zn", "Zn", "Ni", "Ni", "Zn", "Si", "Si", "Si", "Ge", "Ge", "Ge", "Si", "Si", "Si", "Ge", "Ge", "Ge", "Si", "Si", "Si", "Ge", "Ge", "Ge", "Si", "Si", "Si", "Ge", "Ge", "Ge", "Si", "Si", "Si", "Ge", "Ge", "Ge", "Si", "Si", "Si", "Ge", "Ge", "Ge", "Si", "Si", "Si", "Ge", "Ge", "Ge", "Ge", "Ni", "Si", "Si", "Zn", "Ni", "Ni", "Zn", "Ni", "Si", "Ni", "Zn", "Ni", "Ni", "Zn", "Zn", "Ni", "Ni", "Zn", "Zn", "Ni", "Zn", "Ni", "Zn", "Ni", "Zn", "Ni", "Zn", "Ni", "Zn", "Ni", "Zn", "Ni", "Zn", "Ni", "Zn", "Ni", "Zn", "Ni", "Zn", "Ni", "Zn", "Ni", "Zn"], "cartesian_positions_angstrom": [[-5.913, 5.861, -13.239], [3.884, 3.91, -13.127], [-0.494, 2.404, -13.139], [-3.497, 5.388, -13.171], [-1.071, 4.894, -12.984], [-5.405, 3.422, -13.103], [1.419, 4.39, -13.042], [-2.948, 2.951, -12.911], [-4.934, 6.708, -11.15], [0.327, 3.432, -11.132], [0.95, 1.136, -11.134], [-2.478, 6.302, -11.106], [-1.496, 1.482, -11.051], [-4.323, 4.334, -11.04], [-0.016, 5.787, -10.841], [-1.879, 3.898, -10.106], [-3.9, 7.778, -9.316], [-5.863, 5.866, -9.24], [-1.226, 5.852, -8.904], [-2.714, 2.035, -8.893], [1.824, 3.891, -7.698], [-5.76, 3.963, -7.673], [-1.965, 3.941, -7.611], [-3.884, 3.954, -6.196], [-0.014, 0.001, -6.314], [-0.038, 3.89, -6.202], [-3.921, 5.881, -4.852], [0.0, 1.96, -4.852], [-3.921, 1.96, -4.852], [-1.96, 1.96, -3.465], [-1.96, 5.881, -3.465], [1.96, 1.96, -3.465], [-1.96, 3.921, -2.079], [-5.881, 3.921, -2.079], [1.96, 3.921, -2.079], [0.0, 0.0, -0.693], [0.0, 3.921, -0.693], [-3.921, 3.921, -0.693], [0.0, 1.96, 0.693], [-3.921, 1.96, 0.693], [-3.921, 5.881, 0.693], [-1.96, 5.881, 2.079], [1.96, 1.96, 2.079], [-1.96, 1.96, 2.079], [-5.881, 3.921, 3.465], [1.96, 3.921, 3.465], [-1.96, 3.921, 3.465], [0.0, 3.921, 4.852], [-3.921, 3.921, 4.852], [0.0, 0.0, 4.852], [-3.921, 1.946, 6.246], [-3.926, 5.884, 6.257], [0.021, 1.963, 6.229], [-1.932, 1.948, 7.608], [-5.887, 5.816, 7.661], [-1.959, 5.958, 7.647], [-2.086, 3.944, 8.968], [2.12, 3.886, 8.968], [-5.807, 3.918, 9.203], [-0.002, 4.145, 10.205], [-3.917, 4.801, 10.424], [-3.899, 7.187, 10.446], [-3.558, 2.63, 10.591], [-1.507, 0.915, 12.184], [-1.99, 3.344, 12.229], [-6.984, 4.452, 12.291], [-2.523, 5.788, 12.306], [-5.031, 6.288, 12.298], [0.452, 2.811, 12.349], [-0.051, 5.197, 12.376], [-4.56, 3.825, 12.511], [1.459, 3.745, 14.222], [-0.488, 1.84, 14.266], [-3.911, 7.195, 14.34], [-2.922, 2.298, 14.324], [-5.418, 2.71, 14.428], [-3.392, 4.757, 14.443], [-5.847, 5.185, 14.407], [-0.989, 4.221, 14.386], [-4.659, 5.993, 16.426], [-4.195, 3.534, 16.432], [0.24, 5.02, 16.351], [0.712, 2.556, 16.33], [-6.642, 4.01, 16.429], [-2.212, 5.484, 16.483], [-1.763, 3.037, 16.367], [-1.24, 0.597, 16.321], [1.913, 3.317, 18.362], [-5.434, 4.784, 18.487], [-1.001, 6.259, 18.482], [-0.542, 3.814, 18.361], [-0.042, 1.365, 18.383], [-3.466, 6.745, 18.494], [-2.993, 4.282, 18.479], [-2.489, 1.842, 18.393], [0.615, 4.579, 20.378], [1.142, 2.155, 20.43], [-6.214, 3.598, 20.578], [-1.831, 5.087, 20.488], [-1.302, 2.661, 20.393], [3.076, 4.107, 20.408], [-4.252, 5.582, 20.569], [-3.76, 3.136, 20.498]]}}, {"contact_face": "(001)", "contact_strains_percent": [-2.8, -2.8], "area_angstrom2": 61.5, "formula": "Ge32Ni47Si36Zn37", "electron_barrier_eV": 0.42, "hole_barrier_eV": 0.62, "interface_energy_J_per_m2": 0.89, "depth_of_the_deepest_atom_whose_bonding_differs_from_the_bulks_angstrom": 5.5, "k_mesh": [4, 4, 1], "largest_force_eV_per_angstrom": 0.066, "relaxation_settled": true, "thickest_mixed_layer_angstrom": 3.7, "contact_atoms": 84, "contact_atoms_over_3.6_angstrom_from_the_semiconductors": 47, "structure_from_the_learned_potential": {"lattice_angstrom": [[7.841, 0.0, 0.0], [0.0, 7.841, 0.0], [1.615, 3.382, 37.668]], "species": ["Zn", "Zn", "Zn", "Zn", "Zn", "Zn", "Zn", "Zn", "Zn", "Ni", "Ni", "Ni", "Ni", "Ni", "Si", "Si", "Ni", "Si", "Ge", "Ni", "Ni", "Ge", "Si", "Ge", "Ge", "Ni", "Ni", "Ni", "Si", "Si", "Si", "Si", "Ge", "Ge", "Ge", "Ge", "Si", "Si", "Si", "Si", "Ge", "Ge", "Ge", "Ge", "Si", "Si", "Si", "Si", "Ge", "Ge", "Ge", "Ge", "Si", "Si", "Si", "Si", "Ge", "Ge", "Ge", "Ge", "Si", "Si", "Si", "Si", "Ge", "Ge", "Ge", "Ge", "Si", "Si", "Si", "Si", "Ge", "Ge", "Ge", "Ge", "Zn", "Si", "Si", "Si", "Si", "Ni", "Ge", "Ge", "Ge", "Ge", "Si", "Si", "Ni", "Si", "Si", "Ni", "Ni", "Ni", "Ni", "Ni", "Ni", "Ni", "Zn", "Zn", "Zn", "Zn", "Zn", "Zn", "Zn", "Zn", "Zn", "Ni", "Ni", "Ni", "Ni", "Ni", "Ni", "Ni", "Ni", "Ni", "Zn", "Zn", "Zn", "Zn", "Zn", "Zn", "Zn", "Zn", "Zn", "Ni", "Ni", "Ni", "Ni", "Ni", "Ni", "Ni", "Ni", "Ni", "Zn", "Zn", "Zn", "Zn", "Zn", "Zn", "Zn", "Zn", "Zn", "Ni", "Ni", "Ni", "Ni", "Ni", "Ni", "Ni", "Ni", "Ni"], "cartesian_positions_angstrom": [[6.827, 7.064, -14.835], [6.84, 4.468, -14.83], [1.531, 7.084, -14.73], [1.554, 4.462, -14.716], [4.194, 4.417, -14.69], [6.777, 1.849, -14.699], [4.18, 7.058, -14.62], [4.214, 1.802, -14.498], [1.603, 1.848, -14.486], [0.079, 3.197, -12.949], [0.05, 0.552, -12.924], [7.819, 5.769, -12.739], [4.011, 5.656, -12.562], [3.908, 3.204, -12.482], [5.912, 4.266, -12.486], [5.966, 7.212, -12.487], [5.873, 1.792, -12.258], [1.927, 4.326, -12.205], [1.849, 7.209, -12.146], [3.985, 0.222, -12.004], [1.888, 1.955, -11.615], [7.605, 2.04, -10.693], [4.04, 1.914, -10.538], [7.509, 5.39, -10.476], [4.035, 6.2, -10.3], [5.689, 3.738, -10.28], [3.023, 4.031, -10.258], [2.428, 0.061, -9.96], [1.75, 5.785, -9.299], [1.866, 2.144, -9.254], [5.856, 1.828, -9.016], [5.851, 5.877, -8.887], [1.96, 3.976, -7.688], [1.97, 0.029, -7.688], [5.837, 3.846, -7.609], [5.912, 7.826, -7.528], [3.881, 3.912, -6.251], [3.897, 0.005, -6.24], [-0.006, 3.916, -6.27], [0.056, 0.011, -6.242], [3.921, 5.881, -4.852], [3.921, 1.96, -4.852], [0.0, 5.881, -4.852], [0.0, 1.96, -4.852], [5.881, 1.96, -3.465], [5.881, 5.881, -3.465], [1.96, 1.96, -3.465], [1.96, 5.881, -3.465], [5.881, 3.921, -2.079], [5.881, 0.0, -2.079], [1.96, 3.921, -2.079], [1.96, 0.0, -2.079], [0.0, 0.0, -0.693], [0.0, 3.921, -0.693], [3.921, 0.0, -0.693], [3.921, 3.921, -0.693], [0.0, 1.96, 0.693], [0.0, 5.881, 0.693], [3.921, 1.96, 0.693], [3.921, 5.881, 0.693], [1.96, 5.881, 2.079], [1.96, 1.96, 2.079], [5.881, 5.881, 2.079], [5.881, 1.96, 2.079], [1.96, 0.0, 3.465], [1.96, 3.921, 3.465], [5.881, 0.0, 3.465], [5.881, 3.921, 3.465], [3.921, 3.921, 4.852], [3.921, 0.0, 4.852], [7.841, 3.921, 4.852], [7.841, 0.0, 4.852], [3.853, 5.866, 6.261], [3.91, 1.979, 6.245], [7.796, 5.86, 6.307], [7.909, 1.976, 6.265], [2.128, 0.159, 7.262], [5.889, 1.95, 7.569], [5.79, 5.916, 7.67], [2.005, 2.763, 7.738], [1.962, 5.154, 7.717], [7.766, 5.718, 8.922], [5.908, 3.818, 9.06], [0.894, 7.869, 9.411], [5.736, 0.4, 9.39], [0.497, 2.738, 9.827], [3.015, 5.192, 9.849], [3.162, 2.544, 9.879], [5.234, 5.99, 9.837], [3.516, 7.405, 10.591], [7.116, 6.564, 11.094], [4.544, 3.909, 11.029], [7.096, 4.254, 11.084], [1.568, 6.396, 11.176], [1.929, 1.184, 11.249], [7.176, 1.066, 11.151], [4.542, 1.378, 11.225], [1.904, 3.878, 11.333], [5.857, 2.662, 12.857], [5.749, 5.242, 12.944], [3.184, 5.248, 12.946], [0.552, 2.576, 12.94], [3.239, 2.616, 12.971], [5.794, 7.865, 12.999], [3.206, 7.83, 13.056], [0.579, 7.82, 13.061], [0.546, 5.179, 13.055], [4.509, 3.922, 14.625], [4.527, 1.338, 14.639], [4.511, 6.518, 14.649], [1.89, 3.887, 14.624], [1.891, 1.322, 14.645], [1.879, 6.512, 14.666], [7.087, 3.894, 14.648], [7.103, 1.328, 14.65], [7.078, 6.52, 14.684], [5.801, 5.211, 16.326], [5.804, 2.612, 16.328], [5.802, 7.852, 16.323], [3.188, 5.211, 16.308], [3.196, 2.61, 16.314], [3.193, 7.847, 16.304], [0.574, 5.208, 16.31], [0.579, 2.607, 16.325], [0.576, 7.845, 16.315], [4.496, 3.911, 17.98], [4.495, 1.303, 17.99], [4.496, 6.53, 17.958], [1.886, 3.912, 17.983], [1.889, 1.302, 17.999], [1.885, 6.526, 17.969], [7.112, 3.911, 17.991], [7.111, 1.301, 18.004], [7.112, 6.529, 17.978], [5.792, 5.221, 19.636], [5.79, 2.617, 19.66], [5.788, 7.822, 19.654], [3.21, 5.223, 19.628], [3.208, 2.626, 19.653], [3.21, 7.818, 19.646], [0.575, 5.222, 19.643], [0.574, 2.624, 19.662], [0.578, 7.82, 19.653], [4.506, 3.949, 21.384], [4.5, 1.303, 21.345], [4.5, 6.477, 21.366], [1.915, 3.968, 21.301], [1.914, 1.302, 21.247], [1.923, 6.484, 21.306], [7.07, 3.938, 21.331], [7.078, 1.294, 21.294], [7.086, 6.497, 21.308]]}, "structure_relaxed_in_r2scan": {"lattice_angstrom": [[7.841, 0.0, 0.0], [0.0, 7.841, 0.0], [1.645, 3.377, 37.67]], "species": ["Zn", "Zn", "Zn", "Zn", "Zn", "Zn", "Zn", "Zn", "Zn", "Ni", "Ni", "Ni", "Ni", "Ni", "Si", "Si", "Ni", "Si", "Ge", "Ni", "Ni", "Ge", "Si", "Ge", "Ge", "Ni", "Ni", "Ni", "Si", "Si", "Si", "Si", "Ge", "Ge", "Ge", "Ge", "Si", "Si", "Si", "Si", "Ge", "Ge", "Ge", "Ge", "Si", "Si", "Si", "Si", "Ge", "Ge", "Ge", "Ge", "Si", "Si", "Si", "Si", "Ge", "Ge", "Ge", "Ge", "Si", "Si", "Si", "Si", "Ge", "Ge", "Ge", "Ge", "Si", "Si", "Si", "Si", "Ge", "Ge", "Ge", "Ge", "Zn", "Si", "Si", "Si", "Si", "Ni", "Ge", "Ge", "Ge", "Ge", "Si", "Si", "Ni", "Si", "Si", "Ni", "Ni", "Ni", "Ni", "Ni", "Ni", "Ni", "Zn", "Zn", "Zn", "Zn", "Zn", "Zn", "Zn", "Zn", "Zn", "Ni", "Ni", "Ni", "Ni", "Ni", "Ni", "Ni", "Ni", "Ni", "Zn", "Zn", "Zn", "Zn", "Zn", "Zn", "Zn", "Zn", "Zn", "Ni", "Ni", "Ni", "Ni", "Ni", "Ni", "Ni", "Ni", "Ni", "Zn", "Zn", "Zn", "Zn", "Zn", "Zn", "Zn", "Zn", "Zn", "Ni", "Ni", "Ni", "Ni", "Ni", "Ni", "Ni", "Ni", "Ni"], "cartesian_positions_angstrom": [[6.803, 7.072, -14.83], [6.809, 4.473, -14.826], [1.498, 7.09, -14.753], [1.511, 4.472, -14.742], [4.159, 4.418, -14.696], [6.753, 1.846, -14.702], [4.151, 7.066, -14.62], [4.196, 1.804, -14.495], [1.585, 1.846, -14.506], [0.095, 3.185, -12.979], [0.069, 0.548, -12.937], [7.847, 5.765, -12.75], [4.044, 5.654, -12.563], [3.931, 3.212, -12.468], [5.948, 4.262, -12.456], [5.989, 7.211, -12.463], [5.874, 1.781, -12.265], [1.947, 4.326, -12.251], [1.874, 7.184, -12.19], [3.987, 0.215, -12.015], [1.901, 1.954, -11.631], [7.609, 2.057, -10.73], [4.038, 1.902, -10.543], [7.514, 5.398, -10.475], [4.01, 6.143, -10.305], [5.63, 3.783, -10.253], [2.966, 3.988, -10.252], [2.474, 0.052, -9.958], [1.734, 5.795, -9.262], [1.841, 2.119, -9.263], [5.87, 1.841, -9.046], [5.856, 5.91, -8.884], [1.98, 3.958, -7.682], [1.943, 0.033, -7.694], [5.861, 3.858, -7.613], [5.889, 7.857, -7.524], [3.905, 3.91, -6.242], [3.875, 0.005, -6.24], [0.009, 3.915, -6.263], [0.038, 0.011, -6.235], [3.921, 5.881, -4.852], [3.921, 1.96, -4.852], [0.0, 5.881, -4.852], [0.0, 1.96, -4.852], [5.881, 1.96, -3.465], [5.881, 5.881, -3.465], [1.96, 1.96, -3.465], [1.96, 5.881, -3.465], [5.881, 3.921, -2.079], [5.881, 0.0, -2.079], [1.96, 3.921, -2.079], [1.96, 0.0, -2.079], [0.0, 0.0, -0.693], [0.0, 3.921, -0.693], [3.921, 0.0, -0.693], [3.921, 3.921, -0.693], [0.0, 1.96, 0.693], [0.0, 5.881, 0.693], [3.921, 1.96, 0.693], [3.921, 5.881, 0.693], [1.96, 5.881, 2.079], [1.96, 1.96, 2.079], [5.881, 5.881, 2.079], [5.881, 1.96, 2.079], [1.96, 0.0, 3.465], [1.96, 3.921, 3.465], [5.881, 0.0, 3.465], [5.881, 3.921, 3.465], [3.921, 3.921, 4.852], [3.921, 0.0, 4.852], [7.841, 3.921, 4.852], [7.841, 0.0, 4.852], [3.828, 5.866, 6.266], [3.898, 1.975, 6.251], [7.789, 5.854, 6.308], [7.921, 1.977, 6.258], [2.167, 0.149, 7.327], [5.892, 1.958, 7.547], [5.773, 5.897, 7.656], [1.988, 2.745, 7.762], [1.963, 5.137, 7.722], [7.757, 5.76, 8.857], [5.896, 3.815, 9.089], [0.915, 7.871, 9.441], [5.729, 0.406, 9.387], [0.505, 2.762, 9.819], [2.998, 5.211, 9.881], [3.186, 2.588, 9.9], [5.226, 6.01, 9.829], [3.505, 7.424, 10.58], [7.143, 6.538, 11.076], [4.548, 3.949, 11.064], [7.094, 4.257, 11.099], [1.595, 6.432, 11.26], [1.94, 1.212, 11.268], [7.195, 1.041, 11.122], [4.548, 1.38, 11.223], [1.9, 3.891, 11.355], [5.856, 2.655, 12.873], [5.766, 5.254, 12.967], [3.192, 5.246, 12.981], [0.543, 2.582, 12.944], [3.242, 2.621, 12.982], [5.809, 7.875, 13.02], [3.21, 7.834, 13.06], [0.572, 7.833, 13.078], [0.54, 5.181, 13.08], [4.516, 3.923, 14.631], [4.526, 1.34, 14.65], [4.515, 6.524, 14.663], [1.885, 3.882, 14.635], [1.888, 1.333, 14.652], [1.88, 6.521, 14.672], [7.086, 3.891, 14.668], [7.111, 1.339, 14.67], [7.078, 6.526, 14.704], [5.8, 5.209, 16.351], [5.801, 2.61, 16.353], [5.801, 7.862, 16.344], [3.188, 5.211, 16.317], [3.199, 2.613, 16.329], [3.193, 7.851, 16.31], [0.577, 5.21, 16.324], [0.582, 2.609, 16.353], [0.581, 7.85, 16.328], [4.495, 3.91, 17.991], [4.49, 1.303, 18.008], [4.496, 6.535, 17.962], [1.888, 3.916, 17.993], [1.894, 1.301, 18.011], [1.887, 6.532, 17.976], [7.113, 3.914, 18.002], [7.112, 1.301, 18.023], [7.111, 6.536, 17.983], [5.791, 5.224, 19.639], [5.79, 2.619, 19.66], [5.786, 7.819, 19.664], [3.213, 5.224, 19.628], [3.21, 2.632, 19.661], [3.213, 7.813, 19.653], [0.575, 5.224, 19.637], [0.576, 2.628, 19.668], [0.577, 7.817, 19.659], [4.514, 3.955, 21.398], [4.501, 1.306, 21.341], [4.498, 6.473, 21.384], [1.912, 3.974, 21.298], [1.908, 1.303, 21.24], [1.92, 6.48, 21.309], [7.073, 3.937, 21.333], [7.084, 1.298, 21.301], [7.091, 6.495, 21.314]]}}], "notes_on_the_results": {"notes": ["at hole barriers under 0.13 eV the Fermi level is inside r²SCAN's own valence band, whose holes may hold the barrier up", "in all of its cells the two crystals have mixed, so the interface isn't abrupt: the barrier there is that of the mixed layer found, and not of the contact's own crystal and face, and the interface energy includes the heat of that reaction, as far as this thin cell and short search let it go", "the search could add or remove atoms at the chemical potentials given, as if from a reservoir, and the interface energy includes what that gained; had the two crystals been their only source, with pure elements left over, the same cells would give 0.94 J/m², or less if those elements reacted in turn"]}, "run_times": ["structure search with the learned potential PET-MAD, 7 runs (103 to 202 atoms): 558 to 994 s each on 16 vCPUs (AMD EPYC, Intel Xeon).", "r²SCAN relaxation in our DFT code, 4 runs (103 to 177 atoms): 108 to 172 s each on 16 vCPUs (AMD EPYC, Intel Xeon).", "r²SCAN single point in our DFT code (151 atoms): 1,078 s on 16 vCPUs (Intel Xeon).", "r²SCAN single point in our DFT code (177 atoms): 212 s on 60 vCPUs (Intel Xeon).", "r²SCAN single point in our DFT code, 2 runs (103 to 152 atoms): 169 to 324 s each on 16 vCPUs (AMD EPYC)."]}